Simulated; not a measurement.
{"series": "A molecule breaks one of a surface atom's bonds (the etchant: HF; the proton's relay: H₂O; the surface: Si(100)-(2×1), with one H on each dimer atom; the site: 1; the atom's end groups at first: F; the kind of bond: one to the solid; the earlier steps' gas: HF)", "what_changes": "the number of earlier steps on that atom, and where an atom has unlike bonds the one that breaks", "about": "These values are gathered from the members' own records, and the series may have further members that aren't given here. A pair of members is compared in the methods that have both. The methods disagree on it if two put it in opposite orders, each by more than any stated margin, and it's otherwise too close to tell if one is within that margin. Signs are counted likewise. A percentage is null where the mean size is within the margin. Agreement between methods doesn't show that they're right.", "quantities": [{"quantity": "the barrier from the lowest earlier minimum on the surface to the saddle, in eV", "methods_and_checks": ["Plane-wave PAW DFT on slabs in the DFT code, with no zero-point terms. A learned potential proposed the structures, r²SCAN+rVV10 converged them, and any other method is a single point on those. Where 17 saddles from the same search were set against experiments, mostly for small molecules on silicon and metals, r²SCAN+rVV10's energy from the gas was off by 0.38 eV on average (70% of their mean size), and too low in 16. Against seven measured activation energies of eliminations from silanes, halodisilanes and germanes in the gas, r²SCAN+rVV10 with zero-point terms was off by 0.18 eV on average (8%), and missed our mark on the changes between like reactions (0.28 eV off, or about 100% of their mean size). On those molecules ωB97M-V (7%) and CCSD(T) (5%) met our marks. The highest step of one atom's removal didn't predict the measured activation energies of eight whole etches of Si and SiO₂, and missed our mark. Three of those, all by halogens or their atoms, had a stage for which no path to a stable product was found, and the other five were off by 0.8 eV on average (about 80%). RPBE has no dispersion term, so can put a state that dispersion binds, as it does a large adsorbed molecule, far too high. The methods' agreement is therefore also counted without it. A value “on a cluster” is a hybrid's on the slab, corrected to the named method on a cluster that is cut from it, and so isn't independent of that hybrid's."], "members": [{"member": "0, (*Si)₂(*SiH)SiF, bond to *Si (a back bond)", "note": "Only a later part of the step has a saddle."}, {"member": "0, (*Si)₂(*SiH)SiF, bond to *SiH (a dimer bond)", "note": "Its own record lists a doubt.", "r²SCAN+rVV10": 1.09, "CCSD(T) on a cluster": 1.34, "HSE06-D3(BJ)": 1.16, "rev-vdW-DF2": 1.12, "RPBE": 1.42, "ωB97M-V": 1.21}, {"member": "1, (*Si)₂SiF₂, bond to *Si (a back bond)", "note": "Its own record lists a doubt.", "r²SCAN+rVV10": 1.21, "CCSD(T) on a cluster": 1.61, "HSE06-D3(BJ)": 1.41, "rev-vdW-DF2": 1.25, "RPBE": 1.46, "ωB97M-V": 1.48}, {"member": "2, (*Si)SiF₃, bond to *Si (a back bond)", "note": "Its own record lists a doubt. Earlier steps left its group in a pit, and the value includes the relief of any strain there.", "r²SCAN+rVV10": 1.3, "CCSD(T) on a cluster": 1.67, "HSE06-D3(BJ)": 1.38, "rev-vdW-DF2": 1.37, "RPBE": 1.54, "ωB97M-V": 1.56}], "agreement": {"margin": 0.03, "all methods but CCSD(T) on a cluster and RPBE": {"on_each_member's_sign": {"agree": 3, "disagree": 0}, "on_each_pair's_order": {"agree": 2, "disagree": 0, "too_close_to_tell": 1}}, "all methods": {"on_each_member's_sign": {"agree": 3, "disagree": 0}, "on_each_pair's_order": {"agree": 2, "disagree": 0, "too_close_to_tell": 1}}, "HSE06-D3(BJ) against r²SCAN+rVV10": {"on_each_member's_sign": {"agree": 3, "disagree": 0}, "on_each_pair's_order": {"agree": 2, "disagree": 0, "too_close_to_tell": 1}, "mean_difference": 0.117, "mean_absolute_difference_as_percent_of_the_mean_size": 9.7, "mean_absolute_difference_in_changes_between_members_as_percent_of_their_mean_size": 61.9}, "rev-vdW-DF2 against r²SCAN+rVV10": {"on_each_member's_sign": {"agree": 3, "disagree": 0}, "on_each_pair's_order": {"agree": 3, "disagree": 0}, "mean_difference": 0.0467, "mean_absolute_difference_as_percent_of_the_mean_size": 3.9, "mean_absolute_difference_in_changes_between_members_as_percent_of_their_mean_size": 19.0}, "ωB97M-V against r²SCAN+rVV10": {"on_each_member's_sign": {"agree": 3, "disagree": 0}, "on_each_pair's_order": {"agree": 3, "disagree": 0}, "mean_difference": 0.217, "mean_absolute_difference_as_percent_of_the_mean_size": 18.1, "mean_absolute_difference_in_changes_between_members_as_percent_of_their_mean_size": 71.4}, "CCSD(T) on a cluster against r²SCAN+rVV10": {"on_each_member's_sign": {"agree": 3, "disagree": 0}, "on_each_pair's_order": {"agree": 3, "disagree": 0}, "mean_difference": 0.34, "mean_absolute_difference_as_percent_of_the_mean_size": 28.3, "mean_absolute_difference_in_changes_between_members_as_percent_of_their_mean_size": 71.4}, "RPBE against r²SCAN+rVV10": {"on_each_member's_sign": {"agree": 3, "disagree": 0}, "on_each_pair's_order": {"agree": 3, "disagree": 0}, "mean_difference": 0.273, "mean_absolute_difference_as_percent_of_the_mean_size": 22.8, "mean_absolute_difference_in_changes_between_members_as_percent_of_their_mean_size": 42.9}}}, {"quantity": "the largest rise on the whole way from the reactants to the products, any desorption included, in eV", "methods_and_checks": ["Plane-wave PAW DFT on slabs in the DFT code, with no zero-point terms. A learned potential proposed the structures, r²SCAN+rVV10 converged them, and any other method is a single point on those. Where 17 saddles from the same search were set against experiments, mostly for small molecules on silicon and metals, r²SCAN+rVV10's energy from the gas was off by 0.38 eV on average (70% of their mean size), and too low in 16. Against seven measured activation energies of eliminations from silanes, halodisilanes and germanes in the gas, r²SCAN+rVV10 with zero-point terms was off by 0.18 eV on average (8%), and missed our mark on the changes between like reactions (0.28 eV off, or about 100% of their mean size). On those molecules ωB97M-V (7%) and CCSD(T) (5%) met our marks. The highest step of one atom's removal didn't predict the measured activation energies of eight whole etches of Si and SiO₂, and missed our mark. Three of those, all by halogens or their atoms, had a stage for which no path to a stable product was found, and the other five were off by 0.8 eV on average (about 80%). RPBE has no dispersion term, so can put a state that dispersion binds, as it does a large adsorbed molecule, far too high. The methods' agreement is therefore also counted without it. A value “on a cluster” is a hybrid's on the slab, corrected to the named method on a cluster that is cut from it, and so isn't independent of that hybrid's."], "members": [{"member": "0, (*Si)₂(*SiH)SiF, bond to *Si (a back bond)", "note": "Only a later part of the step has a saddle."}, {"member": "0, (*Si)₂(*SiH)SiF, bond to *SiH (a dimer bond)", "note": "Its own record lists a doubt.", "r²SCAN+rVV10": 1.09, "CCSD(T) on a cluster": 1.34, "HSE06-D3(BJ)": 1.16, "rev-vdW-DF2": 1.12, "RPBE": 1.42, "ωB97M-V": 1.21}, {"member": "1, (*Si)₂SiF₂, bond to *Si (a back bond)", "note": "Its own record lists a doubt.", "r²SCAN+rVV10": 1.21, "CCSD(T) on a cluster": 1.61, "HSE06-D3(BJ)": 1.41, "rev-vdW-DF2": 1.25, "RPBE": 1.46, "ωB97M-V": 1.48}, {"member": "2, (*Si)SiF₃, bond to *Si (a back bond)", "note": "Its own record lists a doubt. Earlier steps left its group in a pit, and the value includes the relief of any strain there.", "r²SCAN+rVV10": 1.3, "CCSD(T) on a cluster": 1.67, "HSE06-D3(BJ)": 1.38, "rev-vdW-DF2": 1.37, "RPBE": 1.54, "ωB97M-V": 1.56}], "agreement": {"margin": 0.03, "all methods but CCSD(T) on a cluster and RPBE": {"on_each_member's_sign": {"agree": 3, "disagree": 0}, "on_each_pair's_order": {"agree": 2, "disagree": 0, "too_close_to_tell": 1}}, "all methods": {"on_each_member's_sign": {"agree": 3, "disagree": 0}, "on_each_pair's_order": {"agree": 2, "disagree": 0, "too_close_to_tell": 1}}, "HSE06-D3(BJ) against r²SCAN+rVV10": {"on_each_member's_sign": {"agree": 3, "disagree": 0}, "on_each_pair's_order": {"agree": 2, "disagree": 0, "too_close_to_tell": 1}, "mean_difference": 0.117, "mean_absolute_difference_as_percent_of_the_mean_size": 9.7, "mean_absolute_difference_in_changes_between_members_as_percent_of_their_mean_size": 61.9}, "rev-vdW-DF2 against r²SCAN+rVV10": {"on_each_member's_sign": {"agree": 3, "disagree": 0}, "on_each_pair's_order": {"agree": 3, "disagree": 0}, "mean_difference": 0.0467, "mean_absolute_difference_as_percent_of_the_mean_size": 3.9, "mean_absolute_difference_in_changes_between_members_as_percent_of_their_mean_size": 19.0}, "ωB97M-V against r²SCAN+rVV10": {"on_each_member's_sign": {"agree": 3, "disagree": 0}, "on_each_pair's_order": {"agree": 3, "disagree": 0}, "mean_difference": 0.217, "mean_absolute_difference_as_percent_of_the_mean_size": 18.1, "mean_absolute_difference_in_changes_between_members_as_percent_of_their_mean_size": 71.4}, "CCSD(T) on a cluster against r²SCAN+rVV10": {"on_each_member's_sign": {"agree": 3, "disagree": 0}, "on_each_pair's_order": {"agree": 3, "disagree": 0}, "mean_difference": 0.34, "mean_absolute_difference_as_percent_of_the_mean_size": 28.3, "mean_absolute_difference_in_changes_between_members_as_percent_of_their_mean_size": 71.4}, "RPBE against r²SCAN+rVV10": {"on_each_member's_sign": {"agree": 3, "disagree": 0}, "on_each_pair's_order": {"agree": 3, "disagree": 0}, "mean_difference": 0.273, "mean_absolute_difference_as_percent_of_the_mean_size": 22.8, "mean_absolute_difference_in_changes_between_members_as_percent_of_their_mean_size": 42.9}}}, {"quantity": "the saddle's energy from the gas, in eV", "methods_and_checks": ["Plane-wave PAW DFT on slabs in the DFT code, with no zero-point terms. A learned potential proposed the structures, r²SCAN+rVV10 converged them, and any other method is a single point on those. Where 17 saddles from the same search were set against experiments, mostly for small molecules on silicon and metals, r²SCAN+rVV10's energy from the gas was off by 0.38 eV on average (70% of their mean size), and too low in 16. Against seven measured activation energies of eliminations from silanes, halodisilanes and germanes in the gas, r²SCAN+rVV10 with zero-point terms was off by 0.18 eV on average (8%), and missed our mark on the changes between like reactions (0.28 eV off, or about 100% of their mean size). On those molecules ωB97M-V (7%) and CCSD(T) (5%) met our marks. The highest step of one atom's removal didn't predict the measured activation energies of eight whole etches of Si and SiO₂, and missed our mark. Three of those, all by halogens or their atoms, had a stage for which no path to a stable product was found, and the other five were off by 0.8 eV on average (about 80%). RPBE has no dispersion term, so can put a state that dispersion binds, as it does a large adsorbed molecule, far too high. The methods' agreement is therefore also counted without it. A value “on a cluster” is a hybrid's on the slab, corrected to the named method on a cluster that is cut from it, and so isn't independent of that hybrid's."], "members": [{"member": "0, (*Si)₂(*SiH)SiF, bond to *Si (a back bond)", "note": "Only a later part of the step has a saddle."}, {"member": "0, (*Si)₂(*SiH)SiF, bond to *SiH (a dimer bond)", "note": "Its own record lists a doubt.", "r²SCAN+rVV10": 0.17, "CCSD(T) on a cluster": 0.53, "HSE06-D3(BJ)": 0.34, "rev-vdW-DF2": 0.29, "RPBE": 1.14, "ωB97M-V": 0.35}, {"member": "1, (*Si)₂SiF₂, bond to *Si (a back bond)", "note": "Its own record lists a doubt.", "r²SCAN+rVV10": 0.36, "CCSD(T) on a cluster": 0.86, "HSE06-D3(BJ)": 0.68, "rev-vdW-DF2": 0.51, "RPBE": 1.36, "ωB97M-V": 0.68}, {"member": "2, (*Si)SiF₃, bond to *Si (a back bond)", "note": "Its own record lists a doubt. Earlier steps left its group in a pit, and the value includes the relief of any strain there.", "r²SCAN+rVV10": 0.46, "CCSD(T) on a cluster": 0.9, "HSE06-D3(BJ)": 0.63, "rev-vdW-DF2": 0.63, "RPBE": 1.38, "ωB97M-V": 0.76}], "agreement": {"margin": 0.03, "all methods but CCSD(T) on a cluster and RPBE": {"on_each_member's_sign": {"agree": 3, "disagree": 0}, "on_each_pair's_order": {"agree": 2, "disagree": 1}}, "all methods": {"on_each_member's_sign": {"agree": 3, "disagree": 0}, "on_each_pair's_order": {"agree": 2, "disagree": 1}}, "HSE06-D3(BJ) against r²SCAN+rVV10": {"on_each_member's_sign": {"agree": 3, "disagree": 0}, "on_each_pair's_order": {"agree": 2, "disagree": 1}, "mean_difference": 0.22, "mean_absolute_difference_as_percent_of_the_mean_size": 66.7, "mean_absolute_difference_in_changes_between_members_as_percent_of_their_mean_size": 51.7}, "rev-vdW-DF2 against r²SCAN+rVV10": {"on_each_member's_sign": {"agree": 3, "disagree": 0}, "on_each_pair's_order": {"agree": 3, "disagree": 0}, "mean_difference": 0.147, "mean_absolute_difference_as_percent_of_the_mean_size": 44.4, "mean_absolute_difference_in_changes_between_members_as_percent_of_their_mean_size": 17.2}, "ωB97M-V against r²SCAN+rVV10": {"on_each_member's_sign": {"agree": 3, "disagree": 0}, "on_each_pair's_order": {"agree": 3, "disagree": 0}, "mean_difference": 0.267, "mean_absolute_difference_as_percent_of_the_mean_size": 80.8, "mean_absolute_difference_in_changes_between_members_as_percent_of_their_mean_size": 48.3}, "CCSD(T) on a cluster against r²SCAN+rVV10": {"on_each_member's_sign": {"agree": 3, "disagree": 0}, "on_each_pair's_order": {"agree": 3, "disagree": 0}, "mean_difference": 0.433, "mean_absolute_difference_as_percent_of_the_mean_size": 131.3, "mean_absolute_difference_in_changes_between_members_as_percent_of_their_mean_size": 48.3}, "RPBE against r²SCAN+rVV10": {"on_each_member's_sign": {"agree": 3, "disagree": 0}, "on_each_pair's_order": {"agree": 2, "disagree": 0, "too_close_to_tell": 1}, "mean_difference": 0.963, "mean_absolute_difference_as_percent_of_the_mean_size": 291.9, "mean_absolute_difference_in_changes_between_members_as_percent_of_their_mean_size": 27.6}}}, {"quantity": "the adsorption energy, in eV", "methods_and_checks": ["Plane-wave PAW DFT on slabs in the DFT code, with no zero-point terms. A learned potential proposed the structures, r²SCAN+rVV10 converged them, and any other method is a single point on those. Where 17 saddles from the same search were set against experiments, mostly for small molecules on silicon and metals, r²SCAN+rVV10's energy from the gas was off by 0.38 eV on average (70% of their mean size), and too low in 16. Against seven measured activation energies of eliminations from silanes, halodisilanes and germanes in the gas, r²SCAN+rVV10 with zero-point terms was off by 0.18 eV on average (8%), and missed our mark on the changes between like reactions (0.28 eV off, or about 100% of their mean size). On those molecules ωB97M-V (7%) and CCSD(T) (5%) met our marks. The highest step of one atom's removal didn't predict the measured activation energies of eight whole etches of Si and SiO₂, and missed our mark. Three of those, all by halogens or their atoms, had a stage for which no path to a stable product was found, and the other five were off by 0.8 eV on average (about 80%). RPBE has no dispersion term, so can put a state that dispersion binds, as it does a large adsorbed molecule, far too high. The methods' agreement is therefore also counted without it. A value “on a cluster” is a hybrid's on the slab, corrected to the named method on a cluster that is cut from it, and so isn't independent of that hybrid's."], "members": [{"member": "0, (*Si)₂(*SiH)SiF, bond to *Si (a back bond)", "note": "Its own record lists a doubt. Its path starts with one bond already parted, for which no saddle was located.", "r²SCAN+rVV10": -0.91, "CCSD(T) on a cluster": -0.8, "HSE06-D3(BJ)": -0.81, "rev-vdW-DF2": -0.83, "RPBE": -0.28, "ωB97M-V": -0.86}, {"member": "0, (*Si)₂(*SiH)SiF, bond to *SiH (a dimer bond)", "note": "Its own record lists a doubt.", "r²SCAN+rVV10": -0.91, "CCSD(T) on a cluster": -0.81, "HSE06-D3(BJ)": -0.81, "rev-vdW-DF2": -0.83, "RPBE": -0.28, "ωB97M-V": -0.86}, {"member": "1, (*Si)₂SiF₂, bond to *Si (a back bond)", "note": "Its own record lists a doubt.", "r²SCAN+rVV10": -0.85, "CCSD(T) on a cluster": -0.75, "HSE06-D3(BJ)": -0.73, "rev-vdW-DF2": -0.74, "RPBE": -0.1, "ωB97M-V": -0.8}, {"member": "2, (*Si)SiF₃, bond to *Si (a back bond)", "note": "Its own record lists a doubt. Earlier steps left its group in a pit, and the value includes the relief of any strain there.", "r²SCAN+rVV10": -0.85, "CCSD(T) on a cluster": -0.77, "HSE06-D3(BJ)": -0.75, "rev-vdW-DF2": -0.75, "RPBE": -0.16, "ωB97M-V": -0.8}], "agreement": {"margin": 0.03, "all methods but CCSD(T) on a cluster and RPBE": {"on_each_member's_sign": {"agree": 4, "disagree": 0}, "on_each_pair's_order": {"agree": 4, "disagree": 0, "too_close_to_tell": 2}}, "all methods": {"on_each_member's_sign": {"agree": 4, "disagree": 0}, "on_each_pair's_order": {"agree": 3, "disagree": 0, "too_close_to_tell": 3}}, "HSE06-D3(BJ) against r²SCAN+rVV10": {"on_each_member's_sign": {"agree": 4, "disagree": 0}, "on_each_pair's_order": {"agree": 4, "disagree": 0, "too_close_to_tell": 2}, "mean_difference": 0.105, "mean_absolute_difference_as_percent_of_the_mean_size": 11.9, "mean_absolute_difference_in_changes_between_members_as_percent_of_their_mean_size": 25.0}, "rev-vdW-DF2 against r²SCAN+rVV10": {"on_each_member's_sign": {"agree": 4, "disagree": 0}, "on_each_pair's_order": {"agree": 4, "disagree": 0, "too_close_to_tell": 2}, "mean_difference": 0.0925, "mean_absolute_difference_as_percent_of_the_mean_size": 10.5, "mean_absolute_difference_in_changes_between_members_as_percent_of_their_mean_size": 45.8}, "ωB97M-V against r²SCAN+rVV10": {"on_each_member's_sign": {"agree": 4, "disagree": 0}, "on_each_pair's_order": {"agree": 4, "disagree": 0, "too_close_to_tell": 2}, "mean_difference": 0.05, "mean_absolute_difference_as_percent_of_the_mean_size": 5.7, "mean_absolute_difference_in_changes_between_members_as_percent_of_their_mean_size": 0.0}, "CCSD(T) on a cluster against r²SCAN+rVV10": {"on_each_member's_sign": {"agree": 4, "disagree": 0}, "on_each_pair's_order": {"agree": 3, "disagree": 0, "too_close_to_tell": 3}, "mean_difference": 0.0975, "mean_absolute_difference_as_percent_of_the_mean_size": 11.1, "mean_absolute_difference_in_changes_between_members_as_percent_of_their_mean_size": 37.5}, "RPBE against r²SCAN+rVV10": {"on_each_member's_sign": {"agree": 4, "disagree": 0}, "on_each_pair's_order": {"agree": 4, "disagree": 0, "too_close_to_tell": 2}, "mean_difference": 0.675, "mean_absolute_difference_as_percent_of_the_mean_size": 76.7, "mean_absolute_difference_in_changes_between_members_as_percent_of_their_mean_size": 175.0}}}, {"quantity": "the reaction energy, in eV", "methods_and_checks": ["Plane-wave PAW DFT on slabs in the DFT code, with no zero-point terms. A learned potential proposed the structures, r²SCAN+rVV10 converged them, and any other method is a single point on those. Where 17 saddles from the same search were set against experiments, mostly for small molecules on silicon and metals, r²SCAN+rVV10's energy from the gas was off by 0.38 eV on average (70% of their mean size), and too low in 16. Against seven measured activation energies of eliminations from silanes, halodisilanes and germanes in the gas, r²SCAN+rVV10 with zero-point terms was off by 0.18 eV on average (8%), and missed our mark on the changes between like reactions (0.28 eV off, or about 100% of their mean size). On those molecules ωB97M-V (7%) and CCSD(T) (5%) met our marks. The highest step of one atom's removal didn't predict the measured activation energies of eight whole etches of Si and SiO₂, and missed our mark. Three of those, all by halogens or their atoms, had a stage for which no path to a stable product was found, and the other five were off by 0.8 eV on average (about 80%). RPBE has no dispersion term, so can put a state that dispersion binds, as it does a large adsorbed molecule, far too high. The methods' agreement is therefore also counted without it. A value “on a cluster” is a hybrid's on the slab, corrected to the named method on a cluster that is cut from it, and so isn't independent of that hybrid's."], "members": [{"member": "0, (*Si)₂(*SiH)SiF, bond to *Si (a back bond)", "note": "Its own record lists a doubt.", "r²SCAN+rVV10": -0.87, "CCSD(T) on a cluster": -0.79, "HSE06-D3(BJ)": -0.64, "rev-vdW-DF2": -0.74, "RPBE": -0.33, "ωB97M-V": -0.89}, {"member": "0, (*Si)₂(*SiH)SiF, bond to *SiH (a dimer bond)", "note": "Its own record lists a doubt.", "r²SCAN+rVV10": -1.59, "CCSD(T) on a cluster": -1.57, "HSE06-D3(BJ)": -1.38, "rev-vdW-DF2": -1.43, "RPBE": -0.97, "ωB97M-V": -1.64}, {"member": "1, (*Si)₂SiF₂, bond to *Si (a back bond)", "note": "Its own record lists a doubt.", "r²SCAN+rVV10": -1.29, "CCSD(T) on a cluster": -1.27, "HSE06-D3(BJ)": -1.06, "rev-vdW-DF2": -1.11, "RPBE": -0.73, "ωB97M-V": -1.32}, {"member": "2, (*Si)SiF₃, bond to *Si (a back bond)", "note": "Its own record lists a doubt. Earlier steps left its group in a pit, and the value includes the relief of any strain there.", "r²SCAN+rVV10": -1.5, "CCSD(T) on a cluster": -1.54, "HSE06-D3(BJ)": -1.29, "rev-vdW-DF2": -1.37, "RPBE": -1.81, "ωB97M-V": -1.46}], "agreement": {"margin": 0.03, "all methods but CCSD(T) on a cluster and RPBE": {"on_each_member's_sign": {"agree": 4, "disagree": 0}, "on_each_pair's_order": {"agree": 6, "disagree": 0}}, "all methods": {"on_each_member's_sign": {"agree": 4, "disagree": 0}, "on_each_pair's_order": {"agree": 5, "disagree": 1}}, "HSE06-D3(BJ) against r²SCAN+rVV10": {"on_each_member's_sign": {"agree": 4, "disagree": 0}, "on_each_pair's_order": {"agree": 6, "disagree": 0}, "mean_difference": 0.22, "mean_absolute_difference_as_percent_of_the_mean_size": 16.8, "mean_absolute_difference_in_changes_between_members_as_percent_of_their_mean_size": 3.4}, "rev-vdW-DF2 against r²SCAN+rVV10": {"on_each_member's_sign": {"agree": 4, "disagree": 0}, "on_each_pair's_order": {"agree": 6, "disagree": 0}, "mean_difference": 0.15, "mean_absolute_difference_as_percent_of_the_mean_size": 11.4, "mean_absolute_difference_in_changes_between_members_as_percent_of_their_mean_size": 7.6}, "ωB97M-V against r²SCAN+rVV10": {"on_each_member's_sign": {"agree": 4, "disagree": 0}, "on_each_pair's_order": {"agree": 6, "disagree": 0}, "mean_difference": -0.015, "mean_absolute_difference_as_percent_of_the_mean_size": 2.7, "mean_absolute_difference_in_changes_between_members_as_percent_of_their_mean_size": 11.8}, "CCSD(T) on a cluster against r²SCAN+rVV10": {"on_each_member's_sign": {"agree": 4, "disagree": 0}, "on_each_pair's_order": {"agree": 5, "disagree": 0, "too_close_to_tell": 1}, "mean_difference": 0.02, "mean_absolute_difference_as_percent_of_the_mean_size": 3.0, "mean_absolute_difference_in_changes_between_members_as_percent_of_their_mean_size": 15.2}, "RPBE against r²SCAN+rVV10": {"on_each_member's_sign": {"agree": 4, "disagree": 0}, "on_each_pair's_order": {"agree": 5, "disagree": 1}, "mean_difference": 0.353, "mean_absolute_difference_as_percent_of_the_mean_size": 38.7, "mean_absolute_difference_in_changes_between_members_as_percent_of_their_mean_size": 118.6}}}]}